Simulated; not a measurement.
{"formula": "NiPdO3", "space_group": "R-3", "property": "relaxed structure and formation energy", "method": {"name": "r²SCAN+U (U = 2.4 eV on Ni)", "program": "dft", "known_error": "On oxides and halides with a U in our tests, it missed measured formation enthalpies by 0.03 eV per atom and volumes by 1% on average. Its competing phases and elements may have used any of our builds. Put on one zero, their energies agreed within 0.13 meV per atom in nine of ten, but about one magnetic run in fifty ended in another state."}, "notes": ["A learned potential took the relaxation's first steps, and DFT finished it. No distortion of lower symmetry was looked for, except any that an order of spins or orbitals brings, so the crystal may be unstable against one.", "The hull is built from a list of measured and predicted phases of these elements, in the same method. Most of those were relaxed by a learned potential and then loosely by DFT, which in a few left the potential's cell as it was.", "The energies of the metals with a U, and of O₂, F₂ and Cl₂, each have a shift that is fitted to measured formation enthalpies.", "The formation energy is relative to Ni's fitted energy, fcc Pd (ferromagnetic in r²SCAN, unlike the real metal; the moments lower that metal by about 10 meV per Pd atom) and O₂'s fitted energy.", "Our list of phases has no other structure of this formula, so none was compared.", "In our tests on oxides of divalent Mn or Ni, the gap in r²SCAN with a U was mostly too narrow, by up to 1.8 eV.", "r²SCAN+U can choose the wrong magnetic order, or give one to a crystal that really has none."], "structure": {"cell": {"a": 5.096, "c": 13.755}, "sites": [["Ni", "6c", 0, 0, 0.1434], ["Pd", "6c", 0, 0, 0.3429], ["O", "18f", 0.0071, 0.3076, 0.2507]], "relaxed_in": "r²SCAN+U (U = 2.4 eV on Ni)", "before_relaxation": {"source": "a guess, made by putting other elements into another crystal's structure, and relaxing or resizing it with learned potentials", "space_group": "R-3", "cell": {"a": 5.074, "c": 13.733}, "sites": [["Ni", "6c", 0, 0, 0.1441], ["Pd", "6c", 0, 0, 0.3437], ["O", "18f", 0.0029, 0.3057, 0.2491]]}}, "values": {"formation_energy_eV_per_atom": -0.86, "energy_above_hull_meV_per_atom": 0, "band_gap_eV": 1.71, "gap_is_direct": false, "least_direct_gap_eV": 1.84, "density_g_per_cm3": 6.86, "volume_Å3_per_atom": 10.31, "magnetic_order": "antiferromagnetic", "kind_of_order_is_decided_in_this_method": true, "net_moment_μB_per_formula_unit": 0.0, "dimensions_of_bonding": 3, "is_polar": false, "nearest_neighbours_Å": {"Ni–O": 1.99, "Pd–O": 2.0}, "neighbours": {"Ni": "6 O (3 at 1.99 and 3 at 2.14 Å) [NiO₆ octahedron, angles 78 to 104°]", "Pd": "6 O (3 at 2.00 and 3 at 2.02 Å) [PdO₆ octahedron, angles 84 to 97°]", "O": "2 Ni at 1.99 and 2.14 Å and 2 Pd at 2.00 and 2.02 Å"}, "shortest_distances_of_other_pairs_Å": {"Ni–Pd": 2.74, "Pd–Pd": 2.95, "Ni–Ni": 3.01}, "lowest_mixture_of_other_formulas": [{"formula": "Ni2PdO4", "space_group": "Cmmm", "share_of_atoms": 0.56, "formation_energy_eV_per_atom": -0.954, "structure_is_from": "Alexandria"}, {"formula": "NiPd3O6", "space_group": "Pbam", "share_of_atoms": 0.4, "formation_energy_eV_per_atom": -0.753, "structure_is_from": "our own calculations"}, {"formula": "O2", "share_of_atoms": 0.04}], "energy_above_that_mixture_meV_per_atom": -25}, "notes_on_the_results": {"notes": ["Through its 6 O, Ni shares a face with 1 Pd, edges with 3 Ni, and corners with 9 Pd. Through its 6 O, Pd shares a face with 1 Ni, edges with 3 Pd, and corners with 9 Ni.", "The relaxed crystal is itself among the listed phases, one built by analogy with a form of NiVO₃.", "Occupations of the d shells' natural orbitals, out of 1 for each spin, with U = 2.4 eV on Ni: Ni, majority 0.99 × 3, 0.98 × 2 and minority 0.99, 0.98 × 2, 0.16 × 2.", "The band gap is indirect, from a point near k = (0.41, 0.02, 0.68) to a point near k = (0.2, 0.38, 0.94). The least direct gap lies at a point near k = (0.33, 0.24, 0.95). Here k is in the reciprocal axes of the conventional cell."]}, "run_times": {"relaxation_and_ground_state": ["The learned potential PET-OMat, first guess at the structure, which DFT may not use (10 atoms): 8 s on 4 vCPUs (Intel Xeon).", "r²SCAN+U single point, 10 runs: from 4 s (10 atoms, 4×4×4 k-mesh, light settings) to 19 s (20 atoms, 32 k-points, spin-polarised, light settings) on 4 vCPUs (AMD EPYC), summing to 2.0 min.", "r²SCAN+U single point, 2 runs (10 atoms, 432 k-points, spin-polarised): 8 to 9 s each on 16 vCPUs (AMD EPYC).", "r²SCAN+U relaxation (10 atoms, 98 k-points, spin-polarised, 6 steps): 8 s on 16 vCPUs (AMD EPYC).", "r²SCAN+U single point with band energies, 3 runs (10 atoms, 432 k-points, spin-polarised): from 8 s (bands at 46 k-points) to 17 s (bands at 92 k-points) on 16 vCPUs (AMD EPYC), summing to 35 s.", "Together these used 25 vCPU-minutes."]}}